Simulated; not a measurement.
{"formula": "CaLa3Zn3", "space_group": "Cmmm", "property": "optical response and colour of a metal", "method": {"name": "r²SCAN", "program": "dft", "known_error": "In our tests on 21 metals, its reflectance near 633 nm missed the measured one by 4 percentage points in the median, but by 19 to 28 in copper, TiN and AuAl₂, and in an earlier test by 38 in VN."}, "notes": ["The spectrum is that of independent particles, without local fields or spin–orbit coupling. The free electrons' damping isn't calculated, but taken as 0.1 eV. The transitions between bands are smeared by 0.1 eV, and their lifetimes, which would smooth peaks and dips, are left out.", "A reflectance is a flat surface's at normal incidence, and the colour is that of its mirror reflection in daylight. They and ε are means over polarisations. The film is free-standing and has that mean ε, and the sunlight is AM1.5G. The sphere is far smaller than the wavelength, and a value for a range is a mean over photon energy.", "r²SCAN misplaces the f levels of La, so the transitions from or to them are unreliable.", "The lowest plasmon is taken as the first energy at which ε₁ rises through zero with an ε₂ under 2, or under 5 if that zero is sharp. The strongest peak of energy loss can lie far higher. Over 8 eV ε₁ often grazes zero, so the plasmon can be many eV wide, and another zero could have counted. Its energy hasn't been tested against measurement."], "structure": {"cell": {"a": 10.386, "b": 10.605, "c": 7.146}, "sites": [["Ca", "4g", 0.2965, 0, 0], ["La", "4h", 0.2601, 0, 0.5], ["La", "4i", 0, 0.2063, 0], ["La", "4j", 0, 0.2911, 0.5], ["Zn", "4k", 0, 0, 0.3072], ["Zn", "8m", 0.25, 0.25, 0.2458]], "relaxed_in": "r²SCAN", "starting_structure": "a calculated one from the Alexandria database"}, "values": {"unscreened_plasma_energy_of_free_electrons_eV": 2.16, "least_unscreened_plasma_energy_over_polarisations_eV": 1.78, "polarisation_of_plasmon_and_onset": "along a", "lowest_plasmon_eV": 11.39, "interband_onset_eV": null, "reflectance_percent": {"450 nm": 61, "550 nm": 65, "633 nm": 65, "650 nm": 65}, "permittivity_at_633_nm": {"ε1": -10, "ε2": 21}, "interband_ε2": {"0.5 eV": 81, "0.75 eV": 61, "1 eV": 38, "1.25 eV": 31, "1.5 eV": 28, "2 eV": 20, "3 eV": 7.0, "5 eV": 4.8}, "plasmonic_quality_−ε1/ε2_at_633_nm": 0.49, "colour_CIELAB": {"L*": 84, "a*": -1, "b*": 3, "C*": 4}, "sunlight_absorbed_by_an_opaque_piece_percent": 36, "daylight_through_a_10_nm_film_percent": 26, "width_of_hyperbolic_range_eV": 0.0, "absorption_of_a_small_sphere_in_water_um2_per_um3": {"400 to 700 nm": 23, "700 to 1350 nm": 4.8}, "mean_interband_ε2_from_800_to_2500_nm": 45}, "ground_state": {"method": "r²SCAN", "program": "dft", "energy_above_hull_meV_per_atom": 63, "magnetic_order": "none"}, "notes_on_the_results": {"notes": ["The free electrons' plasma energy is 2.16 eV (2.6 along a, 1.8 along b and 2.1 along c). The plasmon is given for light polarised along a, where the crystal conducts best. That polarisation's ε₁ first rises through zero at 0.44 eV, but with an ε₂ of 81 that is too damped to count as a plasmon. The lowest zero that is sharp, or has little loss, is the plasmon at 11.39 eV.", "For light polarised along a, the ε₂ of the transitions between bands is already over 1 at 0.3 eV, the lowest energy that is looked at, so no onset is given. A clear window, in which it stays under 1 just above the plasmon, is looked for only where the plasmon lies under 5 eV.", "At 633 nm, depending on the polarisation, it reflects 68% along a, 65% along b and 62% along c, a contrast of 6 points.", "The absorption of a small sphere of it in water has no strong, clear peak between 0.5 and 5 eV, but rises to 93 μm² per μm³ by 5 eV. The sphere's plasmon needs ε₁ near −3.5 and a small ε₂.", "From 0.3 eV, the lowest energy that is looked at, to 0.68 eV, ε₁ is negative for one polarisation and positive for another. But to count as hyperbolic it has to be larger in size than ε₂ in both, and no such range is 0.05 eV wide. Within that stretch it comes nearest at 0.53 eV, where ε is 8.0 + 77i along a, 19 + 76i along b and −22 + 93i along c."]}, "run_times": {"this_property": ["r²SCAN single point with independent-particle optics (14 atoms, 144 k-points, 36-point k-mesh for the optics, 269 bands, k·p interpolation between the k-points): 3.2 min on 4 vCPUs (AMD EPYC)."]}}